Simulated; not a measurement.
{"formula": "LaSbS2Br2", "space_group": "P2_1/c", "property": "point defect", "of": {"defect": "S vacancy", "site": ["S", "4e", 0.1644, 0.0703, 0.8121]}, "method": {"name": "DD-RSH-CAM supercell at one k-point, with the atoms held where r²SCAN+rVV10 left them after a search in PBEsol, and corrected for its size", "program": "VASP 6.6.1, with our DFT code for the band gap and the permittivities, and pydefect 0.10.1 for the correction", "known_error": "Seven anion vacancies' levels were 0.2 eV from measured ones on average."}, "notes": ["Charges from +2 to −2 were calculated, in a supercell of 96 atoms whose images lie 12.7 Å apart. There, at one mean-value k-point, away from Γ, VASP relaxed 20 defect structures with PBEsol, and then, with r²SCAN+rVV10, the best at each charge that the defect held. A relaxation stops, often at its first step in the second functional, once it is predicted to gain under 4 meV more in the first or 8 meV in the second, and that gain is counted. One that runs out of steps may have up to 50 meV left. The size correction (after Kumagai and Oba) uses a static permittivity of 9.7 to 13.4 by axis. Of three sites it is on the one that is lowest at a charge of +2, by 0.35 and 0.48 eV in PBEsol. Its other charges were started only there, and on another site its levels may differ. Of the four sites that S has, only three were calculated.", "Only the nearest neighbours are listed, so longer bonds may be left out.", "The remaining notes are on the crystal's structure and ground state.", "The gap in r²SCAN+rVV10 is typically 20 to 30% too narrow, by our tests."], "caution": "Some of these results are doubtful; see the notes after them.", "values": {"host_band_gap_eV": 3.49, "stable_charges": null, "transition_levels": [{"charges": "+2/+1", "above_valence_band_eV": 1.46, "below_conduction_band_eV": 2.03}, {"charges": "+1/0", "above_valence_band_eV": 1.57, "below_conduction_band_eV": 1.92}, {"charges": "0/-2", "above_valence_band_eV": null, "below_conduction_band_eV": null}]}, "structure": {"cell": {"a": 8.796, "b": 9.226, "c": 17.235, "beta": 104.43}, "sites": [["La", "4e", 0.1125, 0.1307, 0.2354], ["La", "4e", 0.3775, 0.6239, 0.256], ["Sb", "4e", 0.2277, 0.6584, 0.9462], ["Sb", "4e", 0.2328, 0.0464, 0.9569], ["S", "4e", 0.0287, 0.6498, 0.4492], ["S", "4e", 0.1613, 0.6699, 0.8017], ["S", "4e", 0.1644, 0.0703, 0.8121], ["S", "4e", 0.4262, 0.6481, 0.4483], ["Br", "4e", 0.0532, 0.617, 0.1261], ["Br", "4e", 0.3375, 0.5668, 0.6573], ["Br", "4e", 0.3419, 0.1801, 0.6647], ["Br", "4e", 0.4223, 0.1208, 0.3685]], "relaxed_in": "r²SCAN+rVV10", "starting_structure": "a measured one from the Crystallography Open Database"}, "ground_state": {"method": "r²SCAN+rVV10", "program": "our DFT code", "energy_above_hull_meV_per_atom": 0, "magnetic_order": "none"}, "notes_on_the_results": {"notes": ["VASP then ran DD-RSH-CAM on five of the defect's structures and on the perfect cell, with the atoms held. Those are the states that were stable in r²SCAN or might become so, and the hybrid hasn't tested any other charge. The valence-band top is the perfect cell's highest level, moved by r²SCAN's step from its k-point to the true top, and the gap of 3.5 eV is DD-RSH-CAM's by our DFT code. These values leave out spin–orbit coupling, which narrows the ground state's gap by 0.07 eV. DD-RSH-CAM's share of exact exchange falls from 100% at short range to 18% at long range, which is the inverse of the crystal's electronic permittivity, and is half way between at 0.4 Å.", "The study in r²SCAN has these doubts. At a charge of −2, but for the move of the conduction-band bottom to HSE06's, electrons are bound hardly more deeply than in the perfect crystal, if at all, and may lie on the host. So that charge isn't counted. A separate search, for the crystal's doping limits, found this defect lower, with a formation energy at the valence-band top of 3.33 eV at a charge of −1 and 5.90 eV at −2, though perhaps on another site. So a stable charge or a level may be missing or wrong here. Whether a charge more negative than 0 is stable isn't known, since that turns on an energy that this method can't give. The hybrid ran only on its structures, so a level beside a charge of −2 isn't settled here either.", "As the Fermi level rises through the gap, the defect's charge seems to go from +2 to +1, then 0, then −2. (+2/+1) lies 1.46 eV above the valence-band top and 2.03 eV below the conduction-band bottom. (+1/0) lies 1.57 eV above the valence-band top and 1.92 eV below the conduction-band bottom. (0/−2) isn't settled, and came out 2.90 eV above the valence-band top and 0.59 eV below the conduction-band bottom. It takes more than one electron at once (negative U), and there the charge −1 lies 0.22 eV higher.", "Counting from the valence-band top, the study from r²SCAN+rVV10's energies, in HSE06's gap of 3.0 eV, has (+2/+1) at 1.14 eV; (+1/0) at 1.37 eV; (0/−2) at 2.54 eV. That puts (+2/+1) 1.85 eV, (+1/0) 1.62 eV and (0/−2) 0.45 eV below HSE06's conduction-band bottom. Not all of that study's levels are settled.", "At a charge of +2, its nearest Sb (at first 2.43 Å away) moves about 0.45 Å outwards, and its nearest La (at first 2.93 Å away) moves about 0.25 Å outwards. At a charge of +1, with one unpaired electron and 75% of the atoms' spin on one Sb, its nearest Sb (at first 2.43 Å away) moves about 0.15 Å inwards, and its nearest La (at first 2.93 Å away) moves about 0.2 Å outwards. At a charge of 0, its nearest Sb (at first 2.43 Å away) moves about 0.9 Å inwards, and its nearest La (at first 2.93 Å away) moves about 0.05 Å outwards. At a charge of −2, one Sb atom nearby moves 2.0 Å, into the empty site, and then has 2 S at 2.53 to 2.99 Å.", "At a charge of −2, DD-RSH-CAM leaves a force of 0.9 eV/Å, net of any in the perfect cell, on an atom, so that state might gain up to some tenths of an eV by relaxing.", "The charge +1 is stable by only 0.06 eV, which is within this method's error, so it may not be stable at all."]}, "run_times": {"this_property": ["Our DFT code, r²SCAN DFPT permittivity and Born charges with their ground state (48 atoms, 12 k-points, further k-points of its own for the field's response): 2.5 min on 16 vCPUs (AMD EPYC).", "Our DFT code, RPA@r²SCAN dielectric matrix at one q-point with its ground state (48 atoms, 1 k-point, 5,650 empty bands, 100 eV screening cutoff): 18 min on 16 vCPUs (AMD EPYC).", "Our DFT code, DD-RSH-CAM single point (48 atoms, 4 k-points): 3.5 min on 32 vCPUs (AMD EPYC).", "Our DFT code, DD-RSH-CAM's screened stand-in single point with band energies (48 atoms, 4 k-points, bands at 3 k-points): 17 min on 32 vCPUs (Intel Xeon).", "Our DFT code, r²SCAN single point, 2 runs (48 atoms): 24 s (36 k-points) and 37 s (12 k-points) on 16 vCPUs.", "Our DFT code, r²SCAN single point with band energies, 2 runs (48 atoms, 12 k-points): 36 s (bands at 38 k-points) and 37 s (bands at 37 k-points) on 16 vCPUs (AMD EPYC).", "Our DFT code, HSE06 single point with band energies (48 atoms, 4 k-points, bands at 3 k-points): 15 min on 32 vCPUs (Intel Xeon).", "Our DFT code, r²SCAN single point with band energies (48 atoms, 16 k-points, bands at 4 k-points): 39 s on 16 vCPUs (Intel Xeon).", "Our DFT code, r²SCAN DFPT Γ-point phonons, permittivity and Born charges with their ground state (48 atoms, 12 k-points, further k-points of its own for the field's response): 15 min on 16 vCPUs (Intel Xeon).", "pydefect, finite-size charge corrections, 24 runs: 2 to 3 s each on 4 vCPUs, summing to 53 s.", "Its runs, timed or not, include those on the perfect crystal, and the semilocal search for the defect's structures."]}}